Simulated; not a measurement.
{"formula": "Mg2Rh5InB2", "space_group": "P4/mbm", "property": "relaxed structure and formation energy", "method": {"name": "r²SCAN", "program": "dft", "known_error": "On alloys and other crystals with few anions or none in our tests, it missed measured formation enthalpies by 0.05 eV per atom and volumes by 1.5% on average. Its competing phases and elements may have used any of our builds. Put on one zero, their energies agreed within 0.13 meV per atom in nine of ten, but about one magnetic run in fifty ended in another state."}, "notes": ["A learned potential took the relaxation's first steps, and DFT finished it. No distortion of lower symmetry was looked for, except any that an order of spins or orbitals brings, so the crystal may be unstable against one.", "The hull is built from a list of measured and predicted phases of these elements, in the same method. Most of those were relaxed by a learned potential and then loosely by DFT, which in a few left the potential's cell as it was.", "In our tests the cohesive energies of 22 transition metals missed by 0.4 eV per atom on average, and a compound carries its elements' errors in proportion.", "The states at the Fermi level are averaged over about 0.1 eV.", "A label such as Rh1 counts that element's sites, in the structure's order.", "Our list of phases has no other structure of this formula, so none was compared."], "values": {"formation_energy_eV_per_atom": -0.618, "energy_above_hull_meV_per_atom": 0, "cohesive_energy_eV_per_atom": 5.16, "band_gap_eV": 0.0, "states_at_fermi_level_per_eV_per_atom": 0.27, "unenhanced_sommerfeld_coefficient_mJ_per_K2_per_mol_of_atoms": 0.64, "density_g_per_cm3": 8.62, "volume_Å3_per_atom": 13.48, "magnetic_order": "none", "dimensions_of_bonding": 3, "is_polar": false, "nearest_neighbours_Å": {"Rh–B": 2.13, "Rh–In": 2.69, "Mg–B": 2.7}, "neighbours": {"Mg": "3 B (1 at 2.70 and 2 at 2.92 Å), 10 Rh (2 at 2.81, 4 at 2.86 and 4 at 2.95 Å) and 2 Mg at 2.95 Å", "Rh1": "4 B at 2.23 Å, 6 Rh (4 at 2.72 and 2 at 2.95 Å) and 4 Mg at 2.81 Å", "Rh2": "2 B at 2.13 Å (88° apart), 2 In at 2.69 Å, 4 Rh (1 at 2.72, 1 at 2.76 and 2 at 2.95 Å) and 4 Mg (2 at 2.86 and 2 at 2.95 Å)", "In": "8 Rh at 2.69 Å and 2 In at 2.95 Å", "B": "6 Rh (4 at 2.13 and 2 at 2.23 Å) and 3 Mg (1 at 2.70 and 2 at 2.92 Å)"}, "shortest_distances_of_other_pairs_Å": {"Mg–In": 3.52}, "lowest_mixture_of_other_formulas": [{"formula": "Mg2Rh5B3", "space_group": "P4/mbm", "share_of_atoms": 0.6, "formation_energy_eV_per_atom": -0.557, "structure_is_by_analogy": true}, {"formula": "MgRh3In2", "space_group": "P-3m1", "share_of_atoms": 0.3, "formation_energy_eV_per_atom": -0.603, "structure_is_by_analogy": true}, {"formula": "Mg3Rh5B2", "space_group": "P4/mbm", "share_of_atoms": 0.1, "formation_energy_eV_per_atom": -0.598, "structure_is_from": "the Materials Project"}], "energy_above_that_mixture_meV_per_atom": -43}, "structure": {"cell": {"a": 9.555, "c": 2.954}, "sites": [["Mg", "4g", 0.177, 0.677, 0], ["Rh", "2c", 0, 0.5, 0.5], ["Rh", "8j", 0.0709, 0.2247, 0.5], ["In", "2a", 0, 0, 0], ["B", "4g", 0.3767, 0.8767, 0]], "relaxed_in": "r²SCAN", "before_relaxation": {"source": "a calculated one from the Alexandria database", "space_group": "P4/mbm", "cell": {"a": 9.657, "c": 2.969}, "sites": [["Mg", "4g", 0.1773, 0.6773, 0], ["Rh", "2c", 0, 0.5, 0.5], ["Rh", "8j", 0.0702, 0.2253, 0.5], ["In", "2a", 0, 0, 0], ["B", "4g", 0.3762, 0.8762, 0]]}}, "notes_on_the_results": {"notes": ["The formation energy is relative to hcp Mg, fcc Rh, tetragonal In and α-rhombohedral B.", "The relaxed crystal is itself among the listed phases, one from Alexandria.", "No lower state came from starting with parallel spins.", "Its electrons could fill whole bands, but these overlap the next by at least 1.32 eV."]}, "run_times": {"relaxation_and_ground_state": ["The learned potential PET-MAD, first guess at the structure, which DFT may not use (20 atoms): 17 s on 4 vCPUs (AMD EPYC).", "r²SCAN single point, 4 runs (20 atoms): from 11 s (112 k-points, light settings) to 22 s (112 k-points, spin-polarised, light settings) on 4 vCPUs (AMD EPYC), summing to 70 s.", "r²SCAN single point (20 atoms, 324 k-points): 10 s on 16 vCPUs (AMD EPYC).", "r²SCAN relaxation, 2 runs (20 atoms): 13 s (144 k-points, 5 steps) and 16 s (324 k-points, 3 steps) on 16 vCPUs.", "r²SCAN single point with band energies (20 atoms, 162 k-points, bands at 114 k-points): 15 s on 16 vCPUs (AMD EPYC).", "Together these used 20 vCPU-minutes."]}}